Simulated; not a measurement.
{"formula": "Cs2PaI2Br4", "space_group": "C2/m", "property": "band gap", "method": {"name": "HSE06, without phonons or spin–orbit coupling", "program": "dft", "known_error": "We have no test on such magnets, and in our tests on four magnetic dioxides of actinides HSE06 missed the measured gap by 0.3 eV on average."}, "notes": ["Spin–orbit coupling, which is left out, splits a partly filled f shell, and may change this gap markedly.", "Coordinates of k are in the reciprocal axes of the conventional cell.", "The remaining notes are on the crystal's structure and ground state.", "Few compounds of Pa have been made, so a missing competing phase is likelier than usual.", "A partly filled 5f shell has several states in r²SCAN, and a calculation can end in one that is up to 0.1 eV per atom above the lowest, with another gap and another ranking of the magnetic orders.", "r²SCAN puts the filled 5f levels of protactinium too high and the empty ones too low, so the real gap may be much wider than r²SCAN's, as it was by 1.5 to 2 eV in our tests of three dioxides.", "r²SCAN+rVV10 can choose the wrong magnetic order, or give one to a crystal that really has none."], "caution": "The crystal's structure or ground state is in some doubt; see the notes after the results.", "values": {"band_gap_eV": 3.24, "gap_type": "direct", "valence_top_at": "zone-boundary point k = (1, 0, 0)", "conduction_bottom_at": "zone-boundary point k = (1, 0, 0)", "least_direct_gap_eV": 3.24, "band_gap_with_spin_orbit_eV": null}, "structure": {"cell": {"a": 14.179, "b": 7.893, "c": 6.461, "beta": 89.07}, "sites": [["Cs", "4i", 0.3437, 0, 0.747], ["Pa", "2a", 0, 0, 0], ["I", "4i", 0.1805, 0, 0.2486], ["Br", "8j", 0.0776, 0.2549, 0.7519]], "relaxed_in": "r²SCAN+rVV10", "starting_structure": "a calculated one from the Alexandria database"}, "ground_state": {"method": "r²SCAN+rVV10", "program": "dft", "energy_above_hull_meV_per_atom": 8, "band_gap_eV": 1.14, "band_gap_with_spin_orbit_eV": 0.94, "magnetic_order": "ferromagnetic", "kind_of_order_is_decided_in_this_method": false}, "notes_on_the_results": {"notes": ["Both edges belong to the majority spin.", "The conduction bands are as low at the zone-boundary point k = (1, 0, 0.5), to within 0.01 eV.", "HSE06 with spin–orbit coupling isn't set up here for magnets. The change that the coupling makes in r²SCAN+rVV10 would leave a gap of 3.05 eV, but what it does to this partly filled shell there needn't hold in HSE06.", "The remaining notes are on the crystal's structure and ground state.", "The ground state's moments on protactinium are the spins alone, without the orbital moments that spin–orbit coupling brings. The real moments on protactinium, and their order, may be quite different, or they may vanish.", "The magnetic order is undecided, since the lowest states are too close to rank with confidence.", "The gap depends on the order: in r²SCAN+rVV10 and on the same k-points, another state, with opposed spins and no net moment, has a gap that is 0.07 eV wider."]}, "run_times": {"this_property": ["HSE06 single point with band energies, 2 runs (9 atoms, 30 k-points, bands at 4 k-points, spin-polarised): 3.9 to 8.3 min each on 16 vCPUs (Intel Xeon).", "PBEsol+U single point, 2 runs (9 atoms, 9 k-points, spin-polarised): 9 to 12 s each on 4 vCPUs (Intel Xeon).", "PBEsol+U search for the lowest filling of the orbitals (9 atoms, 9 k-points, spin-polarised, light settings): 7 s on 4 vCPUs (Intel Xeon).", "Together these used 3.3 vCPU-hours."]}}